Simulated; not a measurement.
{"formula": "In4AsP3", "space_group": "Amm2", "property": "point defect", "of": {"defect": "Se on P's site", "site": ["P", "4d", 0, 0.2493, 0.6208]}, "method": {"name": "r²SCAN+rVV10 supercell at one k-point, searched from several starting structures in PBEsol, corrected for its size, and set against HSE06's band edges", "program": "VASP 6.6.1, with our DFT code for the band edges and the permittivity, and pydefect 0.10.1 for the correction", "known_error": "Twenty donors' levels were 0.15 eV from measured ones on average, but the seven deeper than 0.1 eV were 0.4 off and the worst 1.4; formation energies were 0.5 eV off for Schottky and Frenkel pairs, nearly all in halides, and a like calculation of neutral oxygen vacancies was 0.8 eV off."}, "notes": ["Charges from +3 to −3 were calculated, in a supercell of 48 atoms whose images lie 11.1 Å apart. There, at one mean-value k-point, away from Γ, VASP relaxed 26 defect structures with PBEsol, and then, with r²SCAN+rVV10, the best at each charge that the defect held. A relaxation stops, often at its first step in the second functional, once it is predicted to gain under 4 meV more in the first or 8 meV in the second, and that gain is counted. One that runs out of steps may have up to 50 meV left. The size correction (after Kumagai and Oba) uses a static permittivity of 13.1 to 13.2 by axis. Of two sites it is on the one that is lowest at a charge of +1, by 0.03 eV in PBEsol. Its other charges were started only there, and on another site its levels may differ.", "Only the nearest neighbours are listed, so longer bonds may be left out."], "caution": "Some of these results are doubtful; see the notes after them.", "values": {"host_band_gap_eV": 1.1, "stable_charges": [1, 0], "transition_levels": [{"charges": "+1/0", "above_valence_band_eV": 1.09, "below_conduction_band_eV": 0.01, "kind": "shallow donor"}], "formation_energy_with_fermi_level_at_valence_band_top_eV": {"+1": -0.68, "0": 0.42}, "formation_energy_with_fermi_level_in_mid_gap_eV": -0.12, "growth_for_these_energies": {"favours_the_defect": "most", "chemical_potentials_from_elements_at_0_K_eV": {"Se": -1.31, "P": -0.7}, "in_equilibrium_with": ["solid InAs from the Materials Project", "solid InSe from the Materials Project"]}}, "structure": {"cell": {"a": 4.195, "b": 8.392, "c": 11.87}, "sites": [["In", "2a", 0, 0, 0], ["In", "2a", 0, 0, 0.4955], ["In", "4e", 0.5, 0.2456, 0.2438], ["As", "2b", 0.5, 0, 0.8704], ["P", "2b", 0.5, 0, 0.371], ["P", "4d", 0, 0.2493, 0.6208]], "relaxed_in": "r²SCAN+rVV10", "starting_structure": "a calculated one from the Materials Project"}, "ground_state": {"method": "r²SCAN+rVV10", "program": "our DFT code", "energy_above_hull_meV_per_atom": 4, "magnetic_order": "none"}, "notes_on_the_results": {"notes": ["Aligned by the mean electrostatic potential, HSE06's valence-band top lies 0.20 eV below r²SCAN+rVV10's, and its conduction-band bottom 0.13 eV above r²SCAN+rVV10's, whose gap is 0.77 eV with the supercell's settings. Unless it is said below, a deep level stays put while those edges move, so its depth changes by that edge's shift.", "The level (+1/0) is shallow: no deeper state of its electron was found by a search that began in PBEsol, and a hydrogen-like model with a calculated band mass of 0.083 free-electron masses binds it by under 0.01 eV.", "At a charge of +1, it has 4 In at 2.70 to 2.73 Å, where P had 4 In at 2.56 Å.", "These energies put the crystal 4 meV per atom above its competing phases of other formulas, which is within the functional's error, so it is taken as level with them, which narrows the chemical potentials' range or fixes them.", "With the Fermi level at the valence-band top, the formation energy is 1.84 eV at a charge of +3, 3.18 eV at −1, 5.41 eV at −2 and 7.80 eV at −3. By these runs those charges are never stable, and in a larger cell the defect may not keep them.", "With the Fermi level less than 0.68 eV above the valence-band top its energy is below zero, so it would form until it had pushed the Fermi level back.", "The remaining notes are on the crystal's structure and ground state.", "At its size, the gap in r²SCAN+rVV10 is typically 20 to 40% too narrow, by our tests, and can be under half the real one."]}, "run_times": {"this_property": ["Our DFT code, r²SCAN single point, 2 runs (8 atoms): 9 s (54 k-points) and 14 s (225 k-points) on 4 vCPUs (AMD EPYC).", "Our DFT code, r²SCAN single point with band energies (8 atoms, 120 k-points, bands at 124 k-points): 11 s on 16 vCPUs (AMD EPYC).", "Our DFT code, r²SCAN single point with band energies, 2 runs (8 atoms, bands at 4 k-points): 7 s (96 k-points) and 10 s (120 k-points) on 4 vCPUs (AMD EPYC).", "Our DFT code, HSE06 single point with band energies (8 atoms, 105 k-points, bands at 1 k-point): 61 s on 16 vCPUs (AMD EPYC).", "Our DFT code, r²SCAN DFPT Γ-point phonons, permittivity and Born charges with their ground state (8 atoms, 225 k-points, further k-points of its own for the field's response): 78 s on 16 vCPUs (AMD EPYC).", "pydefect, finite-size charge corrections, 28 runs: 2 to 4 s each on 4 vCPUs (AMD EPYC), summing to 72 s.", "Its runs, timed or not, include those on the perfect crystal, and any on an element, but not those behind its hull of competing phases."]}}